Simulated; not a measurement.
{"formula": "MgF2", "space_group": "P4_2/mnm", "property": "point defect", "of": {"defect": "interstitial Li"}, "method": {"name": "r²SCAN supercell at one k-point, searched from several starting structures in PBEsol, corrected for its size, and set against HSE06's band edges, with the energies of the states that are stable or nearly so from a larger supercell of 192 atoms", "program": "VASP 6.6.1, with our DFT code for the band edges and the permittivity, and pydefect 0.10.1 for the correction", "known_error": "This sort of defect wasn't checked systematically, but donors' levels deeper than 0.1 eV were 0.4 eV from measured ones on average, and anion vacancies' 0.6 eV; formation energies were 0.5 eV off for Schottky and Frenkel pairs, nearly all in halides, and a like calculation of neutral oxygen vacancies was 0.8 eV off; those tests had no larger supercell."}, "notes": ["Charges from +1 to −1 were calculated, in a supercell of 78 atoms whose images lie 9.7 Å apart. There, at one mean-value k-point, away from Γ, VASP relaxed seven defect structures with PBEsol, and then, with r²SCAN, the best at each charge that the defect held. A relaxation stops, often at its first step in the second functional, once it is predicted to gain under 4 meV more in the first or 8 meV in the second, and that gain is counted. One that runs out of steps may have up to 50 meV left. The size correction (after Kumagai and Oba) uses a static permittivity of 4.6 to 5.4 by axis.", "The remaining notes are on the crystal's structure and ground state.", "The gap of a halide in r²SCAN is typically 25 to 35% too narrow, by our tests."], "caution": "Some of these results are doubtful; see the notes after them.", "values": {"host_band_gap_eV": 9.47, "stable_charges": [1, 0], "further_charges_may_be_stable": true, "transition_levels": [{"charges": "+1/0", "above_valence_band_eV": null, "below_conduction_band_eV": null}], "formation_energy_with_fermi_level_at_valence_band_top_eV": {"+1": -6.1, "0": null}, "formation_energy_with_fermi_level_in_mid_gap_eV": -1.36, "growth_for_these_energies": {"favours_the_defect": "most", "chemical_potentials_from_elements_at_0_K_eV": {"Li": -0.59}, "in_equilibrium_with": ["elemental Mg", "solid LiF from the Materials Project"]}}, "structure": {"cell": {"a": 4.622, "c": 3.046}, "sites": [["Mg", "2a", 0, 0, 0], ["F", "4f", 0.3029, 0.3029, 0]], "relaxed_in": "r²SCAN", "starting_structure": "a measured one from the Crystallography Open Database"}, "ground_state": {"method": "r²SCAN", "program": "our DFT code", "energy_above_hull_meV_per_atom": 0, "magnetic_order": "none"}, "notes_on_the_results": {"notes": ["Aligned by the mean electrostatic potential, HSE06's valence-band top lies 1.12 eV below r²SCAN's, and its conduction-band bottom 0.31 eV above r²SCAN's, whose gap is 8.04 eV with the supercell's settings. Unless it is said below, a deep level stays put while those edges move, so its depth changes by that edge's shift.", "With r²SCAN, VASP also relaxed the states that are stable or nearly so in a larger supercell, of 192 atoms whose images lie 13.1 Å apart, and corrected them likewise. That changed their energies by −0.02 eV at +1. The results include those changes, while the structures and any other state's energy are the first cell's. Counting from the valence-band top, the first cell alone gave (+1/0) not settled.", "The level (+1/0) isn't settled: at a charge of 0, no state was found that holds its electron, but with a calculated band mass of 0.53 free-electron masses that would be bound too tightly for a hydrogen-like model. It isn't known whether the defect can turn negative.", "At a charge of +1, it has 6 F at 1.79 to 2.06 Å.", "From its element at 0 K, whatever else that would form, it costs 0.59 eV less.", "These further numbers aren't settled. With a calculated band mass of 0.53 free-electron masses, a hydrogen-like model would bind the electron at a charge of 0 by roughly 0.28 eV, though it doesn't hold for so tight an orbit.", "These numbers aren't settled, and are only for information. With the Fermi level at the valence-band top, the formation energy came out at 3.12 eV or less at a charge of 0. A bound isn't a run's energy, but that of the next charge with a weakly bound carrier added.", "F₂ is taken as no richer than at 1000 K and 1 bar, and all else is at 0 K. With the Fermi level less than 6.10 eV above the valence-band top its energy is below zero, so it would form until it had pushed the Fermi level back.", "Only the nearest neighbours are listed, so longer bonds may be left out. HSE06 often makes so wide a gap too narrow, by a few tenths of an eV or, in the widest, by over 2 eV, so levels may lie further from one edge or both than is given, and one just inside the true gap may be missed. The edges' error also passes into the formation energies of charged states, and of those with a shallow or localised carrier."]}, "run_times": {"this_property": ["Our DFT code, r²SCAN single point (6 atoms, 128 k-points): 5 s on 4 vCPUs (Intel Xeon).", "Our DFT code, HSE06 single point with band energies (6 atoms, 108 k-points, bands at 3 k-points): 8 s on 16 vCPUs (Intel Xeon).", "Our DFT code, r²SCAN single point with band energies (6 atoms, 490 k-points, bands at 4 k-points): 4 s on 4 vCPUs (AMD EPYC 9R45).", "Our DFT code, r²SCAN DFPT Γ-point phonons, permittivity and Born charges with their ground state (6 atoms, 128 k-points, 128-point k-mesh for the density and further k-points of its own for the field's response): 30 s on 4 vCPUs (Intel Xeon).", "pydefect, finite-size charge corrections, 8 runs: 2 to 3 s each on 4 vCPUs, summing to 20 s.", "Its runs, timed or not, include those on the perfect crystal, and any on an element, but not those behind its hull of competing phases."]}}